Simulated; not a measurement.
{"formula": "Rb2CdNpO6", "space_group": "Fm-3m", "property": "optical response and colour of a metal", "method": {"name": "r²SCAN", "program": "dft", "known_error": "In our tests on 21 metals, its reflectance near 633 nm missed the measured one by 4 percentage points in the median, but by 19 to 28 in copper, TiN and AuAl₂, and in an earlier test by 38 in VN."}, "notes": ["The spectrum is that of independent particles, without local fields or spin–orbit coupling. The free electrons' damping isn't calculated, but taken as 0.1 eV. The transitions between bands are smeared by 0.1 eV, and their lifetimes, which would smooth peaks and dips, are left out.", "A reflectance is a flat surface's at normal incidence, and the colour is that of its mirror reflection in daylight. They and ε are means over polarisations. The film is free-standing and has that mean ε, and the sunlight is AM1.5G. The sphere is far smaller than the wavelength, and a value for a range is a mean over photon energy.", "These are the figures of the magnetic order that is given, and can change much with that order. The plasma energy and colour can be far off if the moments are false. Correlation, which makes the electrons of a narrow f band heavier, is left out, so the real plasma energies are probably lower. r²SCAN misplaces the f levels of Np, so the transitions from or to them are unreliable.", "The lowest plasmon is taken as the first energy at which ε₁ rises through zero with an ε₂ under 2, or under 5 if that zero is sharp. The strongest peak of energy loss can lie far higher.", "The remaining notes are on the crystal's structure and ground state.", "Without a U, r²SCAN can turn an insulating oxide or halide with moments into a metal.", "r²SCAN can give a metal moments that are too large, or that the real one lacks, and can choose the wrong order."], "caution": "The crystal's structure or ground state is in some doubt; see the notes after the results.", "values": {"unscreened_plasma_energy_of_free_electrons_eV": 1.86, "lowest_plasmon_eV": 1.1, "interband_onset_eV": null, "width_of_clear_window_above_plasmon_eV": 1.21, "reflectance_percent": {"450 nm": 28, "550 nm": 18, "633 nm": 14, "650 nm": 14}, "permittivity_at_633_nm": {"ε1": 4.9, "ε2": 0.39}, "interband_ε2": {"0.5 eV": 5.9, "0.75 eV": 6.6, "1 eV": 0.44, "1.25 eV": 0.2, "1.5 eV": 0.26, "2 eV": 0.45, "3 eV": 6.7, "5 eV": 7.3}, "colour_CIELAB": {"L*": 49, "a*": 1, "b*": -16, "C*": 16}, "sunlight_absorbed_by_an_opaque_piece_percent": 78, "daylight_through_a_10_nm_film_percent": 84, "absorption_of_a_small_sphere_in_water_um2_per_um3": {"400 to 700 nm": 7.9, "700 to 1350 nm": 7.4}, "mean_interband_ε2_from_800_to_2500_nm": 2.5}, "structure": {"cell": {"a": 8.551}, "sites": [["Rb", "8c", 0.25, 0.25, 0.25], ["Cd", "4a", 0, 0, 0], ["Np", "4b", 0.5, 0.5, 0.5], ["O", "24e", 0.2674, 0, 0]], "relaxed_in": "r²SCAN", "starting_structure": "a calculated one from the Alexandria database"}, "ground_state": {"method": "r²SCAN", "program": "dft", "energy_above_hull_meV_per_atom": 105, "magnetic_order": "ferromagnetic", "kind_of_order_is_decided_in_this_method": false}, "notes_on_the_results": {"notes": ["With the transitions between bands, the lowest plasmon lies at 1.10 eV, where the mean ε₁ rises through zero and ε₂, with the free electrons' part, is 0.37.", "Up to 8 eV, the mean ε₂ of the transitions between bands has local peaks of 7.4 at 2.9 eV, 7.2 at 5.0 eV, 4.4 at 6.1 eV and 3.3 at 6.8 eV. It is already over 1 at 0.3 eV, the lowest energy that is looked at, so no onset is given. But it falls under 1 higher up. Counting only energies below 5 eV, it stays there longest from 0.96 eV, and that stretch ends at 2.32 eV. It stays under 1 from the plasmon up to 2.32 eV, which is a clear window of 1.21 eV.", "Between 0.5 and 5 eV, a small sphere of it in water absorbs with its most prominent peak at 0.96 eV, where its cross-section for each volume is 66 μm² per μm³ and ε is −3.0 + 1.4i. The sphere's plasmon needs ε₁ near −3.5 and a small ε₂.", "The remaining notes are on the crystal's structure and ground state.", "The magnetic order is undecided, since the lowest states are too close to rank with confidence.", "Spin–orbit coupling takes the ground state's density of states at the Fermi level from 0.46 to 0.56 per eV per atom."]}, "run_times": {"this_property": ["r²SCAN single point with independent-particle optics (10 atoms, 8×8×8 k-mesh, 60 empty bands, k·p interpolation between the k-points, spin-polarised): 25 min on 4 vCPUs (Intel Xeon)."]}}